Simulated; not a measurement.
{"material": "amorphous Si₆₀B₂₂Al₁₃Zr₅ oxide", "family": "silicate glasses and oxynitrides", "design": {"base": "Si", "second": "Al", "second_percent": 13, "third": "B", "third_percent": 22, "fourth": "Zr", "fourth_percent": 5, "nitrogen": 0}, "nominal_atomic_percent": {"Al": 4.6, "B": 7.79, "O": 64.6, "Si": 21.24, "Zr": 1.77}, "method": "One cell of this glass, which learned potentials quenched from the melt and DFT then relaxed. One cell's values scatter about the glass's. Springs kept the hot anions from pairing. So fast a quench leaves more disorder than a real glass has, and the composition may really crystallise or unmix. VASP then calculated the cells in r²SCAN+rVV10 at one k-point, without spin. A cell counts as relaxed if no force is over 0.15 eV/Å. A learned potential proposes how the ions follow a strain or a field, and directions in which it slides are pinned. That can leave one cell's modulus a fifth too high. The moduli are Voigt's averages, an upper bound. Neighbours are counted within 1.32 times the cation's usual distance to its three nearest anions, and their means are over the cations. The mean bond length averages each kind of bond's median. The formation energy is from the elements' crystals and molecules, whose runs had their own cutoff and k-meshes, with no correction. The electrons' responses are plain r²SCAN's. The spectrum is of independent electrons on a finer mesh, with the empty bands raised by HSE06's shift. Tauc's line is fitted where α is 30,000 to 100,000 per cm, and no gap is given where it ends well below the cells' lowest transitions. The index is at 633 nm, from ε∞ in a finite field, with that spectrum's dispersion.", "check_against_measurements": {"summary": "Against measurements on dense films and bulk glasses of oxides and oxynitrides, this method's mean error, and its root-mean-square error in a change, were: density 1% low and 5% (45 cases); Young's modulus 18% low and 21% (29 cases); index 1% high and 3% (34 cases); dielectric constant κ 3% low and 37% (76 cases); Tauc gap 13% low and 23% (31 cases, and 1 with no value). Over amorphous materials of all sorts, they were 1% high and 2% for 50 bond lengths, and 1% high and 13% for 53 coordination numbers. No formation energy or thermal conductivity was compared.", "properties": {"density": {"bar": "met", "least_change_taken_as_resolved": "12%"}, "Young's modulus": {"bar": "missed, with an error in a change of 21% (23% among films), against a bar of 11% and 64% for predicting no change", "least_change_taken_as_resolved": "26%"}, "refractive index": {"bar": "missed, with an error in a change of 4.1% among films, against a bar of 3.5% and 19% for predicting no change", "least_change_taken_as_resolved": "7%"}, "dielectric constant κ": {"bar": "missed, with an error in a change of 37% (45% among films), against a bar of 15% and 90% for predicting no change", "least_change_taken_as_resolved": "57%"}, "Tauc gap": {"bar": "missed, with an error in a change of 23%, against a bar of 9% and 39% for predicting no change", "least_change_taken_as_resolved": "26%"}, "mean bond length": {"bar": "missed, with an error in a change of 2.7% among films, against a bar of 2% and 22% for predicting no change", "least_change_taken_as_resolved": "4%"}, "mean coordination number": {"bar": "missed, with an error in a change of 13% (15% among films), against a bar of 10% and 69% for predicting no change", "least_change_taken_as_resolved": "17%"}}}, "atoms_in_the_cell": {"Al": 4, "B": 8, "O": 64, "Si": 21, "Zr": 2}, "density_g_per_cm3": 2.386, "youngs_modulus_gpa": 52.824, "mean_coordination": 3.857, "mean_bond_length_angstrom": 1.624, "formation_energy_ev_per_atom": -2.943, "static_dielectric_constant": 4.364, "refractive_index": 1.515, "bulk_modulus_gpa": 24.008, "shear_modulus_gpa": 23.305, "electronic_dielectric_constant": 2.267, "hse06_gap_between_levels_at_gamma_ev": 6.325, "failures": [], "structure_from_the_learned_potential": {"cubic_cell_side_angstrom": 11.201, "positions_angstrom": {"Al": [[9.682, 0.42, 4.098], [1.122, 1.587, 5.758], [10.169, 4.684, 7.503], [5.991, 4.191, 10.827]], "B": [[9.923, 2.917, 5.107], [5.891, 9.84, 9.842], [0.835, 3.536, 2.697], [2.014, 1.461, 2.962], [7.994, 5.946, 0.712], [8.646, 1.09, 8.206], [1.631, 1.433, 9.921], [5.286, 7.144, 6.796]], "O": [[8.688, 7.99, 5.155], [11.188, 7.377, 8.735], [5.961, 8.5, 1.632], [8.798, 3.047, 4.345], [2.904, 0.712, 2.223], [1.934, 9.291, 4.79], [4.414, 8.184, 7.061], [0.044, 8.796, 6.555], [10.735, 10.301, 4.443], [2.305, 6.723, 4.123], [5.593, 0.651, 5.659], [10.285, 3.753, 6.061], [10.728, 1.796, 4.859], [6.643, 4.204, 3.485], [8.145, 7.307, 0.769], [4.74, 1.266, 0.367], [7.367, 1.061, 0.857], [2.206, 2.574, 9.481], [7.222, 5.357, 11.012], [10.975, 6.516, 1.259], [1.806, 4.214, 3.377], [8.128, 5.458, 5.158], [10.19, 6.241, 3.734], [8.204, 9.821, 1.188], [8.205, 0.436, 4.987], [10.877, 4.086, 2.311], [6.852, 3.434, 6.145], [8.718, 5.227, 1.645], [3.913, 10.019, 0.859], [6.587, 7.335, 6.504], [0.032, 9.733, 9.74], [1.103, 11.193, 6.398], [3.821, 8.572, 3.123], [6.694, 8.87, 10.366], [7.448, 1.045, 7.469], [10.24, 6.36, 6.495], [5.285, 10.697, 3.003], [9.702, 0.269, 11.04], [2.35, 6.091, 1.58], [6.265, 11.159, 9.9], [1.439, 7.801, 10.927], [8.85, 8.246, 7.687], [2.905, 4.677, 8.249], [1.333, 8.391, 2.32], [2.291, 8.754, 8.671], [9.42, 11.193, 8.444], [5.246, 3.969, 1.147], [8.91, 2.324, 8.65], [8.542, 4.84, 8.114], [1.06, 2.213, 2.388], [4.71, 9.528, 9.248], [0.339, 4.327, 8.46], [5.431, 4.554, 9.143], [6.512, 2.605, 10.136], [2.276, 1.367, 4.322], [1.758, 2.738, 6.838], [7.091, 9.841, 6.484], [2.256, 0.591, 10.836], [4.234, 5.141, 3.245], [4.062, 6.853, 9.257], [9.449, 0.618, 2.423], [4.865, 5.851, 6.959], [0.409, 1.1, 9.439], [4.745, 2.537, 3.331]], "Si": [[7.269, 8.633, 0.669], [4.763, 9.43, 2.145], [7.54, 3.999, 4.798], [0.954, 8.434, 9.533], [1.729, 3.557, 8.226], [4.274, 5.452, 8.425], [7.778, 8.413, 6.461], [7.097, 0.209, 6.085], [10.164, 5.543, 2.253], [5.238, 3.97, 2.738], [6.238, 1.208, 10.926], [2.313, 8.274, 3.619], [0.617, 9.928, 5.546], [2.698, 5.539, 3.084], [10.376, 7.781, 7.406], [9.314, 6.495, 5.049], [1.222, 7.216, 1.197], [3.445, 0.367, 0.68], [8.708, 0.159, 1.113], [10.494, 11.164, 9.687], [3.847, 8.332, 8.588]], "Zr": [[4.418, 0.844, 4.115], [7.271, 3.436, 8.112]]}}, "structure_relaxed_by_dft": {"cubic_cell_side_angstrom": 11.148, "positions_angstrom": {"Al": [[9.67, 0.387, 4.081], [1.109, 1.58, 5.744], [10.046, 4.632, 7.542], [5.867, 4.19, 10.798]], "B": [[9.816, 2.868, 5.12], [5.908, 9.839, 9.726], [0.771, 3.513, 2.691], [1.991, 1.427, 2.932], [7.936, 5.934, 0.673], [8.609, 1.14, 8.189], [1.687, 1.428, 9.836], [5.286, 7.138, 6.768]], "O": [[8.656, 7.956, 5.138], [0.066, 7.313, 8.682], [6.013, 8.447, 1.542], [8.731, 3.04, 4.308], [2.85, 0.614, 2.216], [2.06, 9.349, 4.716], [4.395, 8.185, 6.968], [0.191, 8.639, 6.439], [10.73, 10.226, 4.43], [2.259, 6.713, 4.192], [5.564, 0.623, 5.641], [10.098, 3.632, 6.155], [10.67, 1.784, 4.835], [6.541, 4.137, 3.462], [8.184, 7.283, 0.613], [4.75, 1.209, 0.438], [7.384, 1.109, 0.871], [2.243, 2.598, 9.433], [7.111, 5.333, 10.975], [10.882, 6.51, 1.251], [1.634, 4.206, 3.501], [8.037, 5.445, 5.091], [10.155, 6.168, 3.732], [8.222, 9.806, 1.062], [8.188, 0.418, 4.961], [10.778, 4.044, 2.229], [6.778, 3.425, 6.121], [8.609, 5.246, 1.667], [3.904, 9.904, 0.823], [6.612, 7.315, 6.597], [0.01, 9.669, 9.708], [1.115, 11.133, 6.4], [3.864, 8.386, 3.038], [6.699, 8.836, 10.203], [7.425, 1.099, 7.422], [10.174, 6.276, 6.473], [5.25, 10.569, 2.994], [9.731, 0.372, 10.965], [2.274, 6.01, 1.659], [6.302, 11.147, 9.857], [1.469, 7.753, 10.895], [8.928, 8.261, 7.652], [2.824, 4.747, 8.183], [1.338, 8.355, 2.331], [2.292, 8.786, 8.638], [9.401, 0.041, 8.377], [5.092, 3.964, 1.158], [8.83, 2.364, 8.69], [8.419, 4.87, 8.117], [1.099, 2.225, 2.325], [4.717, 9.575, 9.129], [0.286, 4.288, 8.48], [5.327, 4.542, 9.112], [6.425, 2.624, 10.117], [2.223, 1.339, 4.298], [1.726, 2.76, 6.804], [7.097, 9.815, 6.52], [2.291, 0.582, 10.757], [4.11, 5.018, 3.344], [4.064, 6.893, 9.184], [9.466, 0.593, 2.409], [4.841, 5.847, 6.908], [0.489, 1.073, 9.303], [4.667, 2.426, 3.295]], "Si": [[7.301, 8.604, 0.551], [4.781, 9.309, 2.089], [7.457, 3.974, 4.765], [0.977, 8.397, 9.506], [1.697, 3.575, 8.197], [4.218, 5.476, 8.368], [7.797, 8.392, 6.479], [7.08, 0.219, 6.066], [10.081, 5.512, 2.231], [5.121, 3.894, 2.751], [6.23, 1.223, 10.908], [2.355, 8.23, 3.602], [0.698, 9.868, 5.507], [2.591, 5.479, 3.184], [10.42, 7.708, 7.341], [9.255, 6.447, 5.029], [1.201, 7.171, 1.217], [3.439, 0.311, 0.686], [8.729, 0.199, 1.076], [10.486, 11.135, 9.61], [3.845, 8.368, 8.501]], "Zr": [[4.353, 0.741, 4.119], [7.167, 3.446, 8.099]]}}, "run_times": ["melt and quench on the learned potential PET-MAD-S 1.6 (with VASP's single points, to correct its pressure), 6 runs (96 to 101 atoms): 5,942 to 6,387 s each on 4 vCPUs (AMD EPYC).", "r²SCAN+rVV10 relaxation in VASP, 6 runs (96 to 101 atoms): 366 to 1,446 s each on 16 vCPUs (AMD EPYC).", "r²SCAN response to a field in VASP, 4 runs (96 to 99 atoms): 1,230 to 1,952 s each on 16 vCPUs (AMD EPYC).", "r²SCAN+rVV10 force constants in VASP, 4 runs (96 to 99 atoms): 457 to 1,535 s each on 16 vCPUs (AMD EPYC).", "r²SCAN+rVV10 elastic constants in VASP, 6 runs (96 to 101 atoms): 816 to 1,838 s each on 16 vCPUs (AMD EPYC).", "HSE06 levels in VASP, 4 runs (96 to 99 atoms): 156 to 207 s each on 16 vCPUs (AMD EPYC, Intel Xeon).", "r²SCAN optical spectrum in VASP, 4 runs (96 to 99 atoms): 546 to 682 s each on 16 vCPUs (AMD EPYC).", "r²SCAN response to a field in VASP (again, by damped steps, as the Born charges had missed their sum rule) (96 atoms): 2,025 s on 16 vCPUs (AMD EPYC)."]}